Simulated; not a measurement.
{"subject": "Diffusion of one Os adatom on Pd(100)", "series": ["Adatoms on Pd(100), in which the adatom changes", "Os adatoms on metals' fcc (100) faces, in which the substrate's metal changes"], "substrate": "The cell has Pd₈₀ and one adatom, in 10.96 × 10.96 Å at 90°, and is 23.2 Å high. It was cut from the fcc crystal (a = 3.875 Å in PBEsol), with close-packed rows along x, and its lowest 32 atoms are held. The clean slab was relaxed in each semilocal method, also from one random shake, which found nothing lower by over 0.02 eV. No other reconstruction was tried, whatever the real face does.", "method": {"PBEsol": "Plane-wave PAW in the DFT code, with a cutoff of 420 eV (the middle of a smooth one), 3 × 3 k-points centred on Γ, Gaussian smearing of 0.15 eV extrapolated to zero, and a dipole correction. Spin is collinear, with a free moment. Each site and saddle is converged to 0.03 eV/Å on DFT's own forces, and each saddle's DFT curvature along its path is negative or nearly zero, unless a doubt says otherwise. Forces had an SCF tolerance of 1e-6 eV an atom, which is looser than the default. Each energy had the default, and the program's search for lower electronic states. In a magnetic slab that search keeps the order of the slab's moments.", "r²SCAN+rVV10": "Converged in the same way at its own lattice constant (+0.4%), with a cutoff of 570 eV. Its points began at PBEsol's, and it had no search of its own for other sites or paths.", "RPBE": "Converged in the same way at its own lattice constant (+2.7%), with a cutoff of 420 eV. Its points began at PBEsol's, and it had no search of its own for other sites or paths.", "search": "The learned potential PET-MAD-S v1.6.0 and then PET-OMat-S v1.0.0, corrected to this case's 19 PBEsol points, proposed the structures. From 5 unlike places it found 1 site and traced 1 path between sites, and 2 exchanges with one surface atom, of which DFT followed the lowest if it came within about 0.6 eV of the hops. Every energy here is DFT's, but which sites a saddle joins, and the stability of each point in other directions, rest on that corrected potential.", "left_out": "The energies have no zero-point or thermal part, and no spin–orbit coupling. The cell is neutral, and the surface has no defects but those named."}, "known_errors": ["Against 87 measured barriers on flat faces, mostly of metals, r²SCAN+rVV10's median error is 26% (0.08 eV), more often too high than too low, which misses our mark of 20%. Between cases that share an adatom or a substrate and differ by over 0.1 eV, it has the right order in 169 of 186 pairs, with a mean error of 47% of the mean difference. The measurements have errors too, and those of different laboratories sometimes differ severalfold. On the 67 that all three have, the median errors are 25% in r²SCAN+rVV10, 26% in PBEsol and 19% in RPBE.", "Against 26 measured adsorption energies of metal atoms, nearly all on metals, r²SCAN+rVV10's median error is 26% (0.53 eV; always guessing the measured median gives 15%), and it binds too strongly in 21. That misses our mark of 10%.", "A harder search from other starts, begun on another potential, was made for 24 random cases of this sort. It changed none of 31 barriers by over 0.03 eV, and 2 more had a value in only one of the searches. Rearranged structures are only met by chance, and it met one over 0.1 eV below the usual search's lowest in 1 of those cases. In one its lowest site was 1.6 eV (20%) higher.", "In 15 random cases on flat metals, two more layers with a finer k-mesh and more vacuum changed barriers by a mean of 0.01 eV (2% of their mean size) and at most 0.03 eV, and adsorption energies by a mean of 0.04 eV (1% or less of their mean size) and at most 0.14 eV. In 1 case the larger cell gave no barrier. In one more the two cells' lowest sites were unlike structures, 2.8 eV apart.", "In 11 random cases on flat metals, a wider cell changed barriers by a mean of 0.01 eV (3% of their mean size) and at most 0.07 eV, and adsorption energies by a mean of 0.04 eV (1% of their mean size) and at most 0.11 eV. In one more the two cells' lowest sites were unlike structures, 1.1 eV apart."], "meanings": "An adsorption energy is from the clean slab and the free atom, and is negative where the atom binds. A barrier for hopping is the highest saddle on the lowest route that was found from the adatom's lowest site to a copy of it, less that site's energy. A structure counts as rearranged, and not as a site, if an atom of the slab has left its place, or if the adatom lies over 2 Å below where it would touch the slab from above (by covalent radii). In an exchange the adatom takes a surface atom's place, and that atom becomes the adatom. Its barrier also counts from the lowest site.", "doubts": ["Some of these results are doubtful; see the notes after them."], "energies_eV": {"barrier for hopping, in the easiest direction": {"PBEsol": 1.535, "r²SCAN+rVV10": 1.37, "RPBE": 1.309}, "barrier for exchange with a surface atom": {"PBEsol": 0.149, "r²SCAN+rVV10": 0.418, "RPBE": 0.217}, "adsorption energy": {"PBEsol": -6.411, "r²SCAN+rVV10": -5.776, "RPBE": -4.899}, "energy after an exchange, from the adatom's lowest site": {"PBEsol": -1.431}, "adsorption energy in the rearranged structure": {"PBEsol": -7.842}}, "agreement_between_methods": ["The barrier for hopping spans 0.226 eV among these 3 methods, or 16% of their mean size.", "The adsorption energy spans 1.512 eV among these 3 methods, or 27% of their mean size.", "Of the easiest hop and exchange, exchange is lower in PBEsol, r²SCAN+rVV10 and RPBE.", "They agree on the sign of each energy that more than one of them gives."], "rates_per_second": {"about": "At 25, 100, 250 and 400 °C, for crossing one copy of that saddle from the site that its barrier counts from, by transition-state theory with no tunnelling or recrossing. Every method takes PBEsol's prefactors, which treat the adatom alone, on a held slab, as a quantum harmonic oscillator. The prefactors haven't been checked against measurements, and an error of 0.1 eV in a barrier changes a rate 49-fold at 25 °C and 5.6-fold at 400 °C.", "hopping, in the easiest direction": {"prefactor": "2.9e12, 2.8e12, 2.8e12, 2.8e12 (from vibrations of 3.5, 3.7 and 3.7 THz at the site, and 4.0 and 4.2 THz across the saddle)", "PBEsol": "3.2e-14, 5.3e-9, 4.6e-3, 9.1e0", "r²SCAN+rVV10": "2.0e-11, 8.9e-7, 1.8e-1, 1.6e2", "RPBE": "2.1e-10, 6.0e-6, 7.0e-1, 4.5e2", "fastest_over_slowest": "6.6e3, 1.1e3, 1.5e2, 49"}, "exchange with a surface atom": {"prefactor": "2.9e12, 2.8e12, 2.8e12, 2.8e12 (assumed to be that for hopping in the easiest direction, so these rates may be tenfold off or more)", "note": "The barrier is under 3 kT from 400 °C in PBEsol. The motion is then no longer by separate hops, and the rate is only a scale.", "PBEsol": "8.6e9, 2.8e10, 1.0e11, 2.2e11", "r²SCAN+rVV10": "2.5e5, 6.4e6, 2.7e8, 2.1e9", "RPBE": "6.1e8, 3.3e9, 2.3e10, 6.7e10", "fastest_over_slowest": "3.5e4, 4.3e3, 3.9e2, 1.0e2"}}, "routes_in_PBEsol": {"barrier for hopping, in the easiest direction": "Routes of this height span the whole plane. On the corrected potential one of them has 1 move, of 2.7 Å, and advances by (0.0, 2.7) Å.", "barrier for exchange with a surface atom": "On the corrected potential the Pd atom that is pushed out ends 3.6 Å from where the adatom was."}, "sites_and_saddles_in_PBEsol": {"lowest site": {"place": "a fourfold hollow", "nearest_neighbours_A": "4 Pd at 2.44", "height_over_the_clean_slab's_outermost_atom_A": 1.38, "most_displaced_atom_of_the_slab": "Pd, by 0.16 Å", "adatom's_Bader_charge_e": 0.25, "adatom's_Hirshfeld_moment_muB": 2.26, "cell's_moment_muB": 5.09, "change_in_the_work_function_eV": -0.17, "atoms_around_the_adatom_A": "Os 0.00 0.00 0.00; Pd 1.46 -1.46 -1.29; Pd -1.46 -1.46 -1.29; Pd 1.46 1.46 -1.29; Pd -1.46 1.46 -1.29; Pd 0.00 0.00 -3.20"}, "saddle of the hop": {"energy_over_the_lowest_site_eV": 1.535, "place": "a bridge", "nearest_neighbours_A": "2 Pd at 2.34", "height_over_the_clean_slab's_outermost_atom_A": 1.65, "most_displaced_atom_of_the_slab": "Pd, by 0.24 Å", "adatom's_Bader_charge_e": 0.22, "adatom's_Hirshfeld_moment_muB": 2.74, "cell's_moment_muB": 5.29, "change_in_the_work_function_eV": -0.26, "adatom's_rough_share_of_the_motion_along_the_path": 0.92, "atoms_around_the_adatom_A": "Os 0.00 0.00 0.00; Pd -1.60 0.00 -1.70; Pd 1.61 0.00 -1.70; Pd -1.37 -2.71 -1.57; Pd 1.37 2.71 -1.57; Pd -1.37 2.71 -1.57; Pd 1.37 -2.71 -1.57; Pd 0.00 1.36 -3.51; Pd 0.00 -1.36 -3.51"}, "saddle of the exchange": {"energy_over_the_lowest_site_eV": 0.149, "nearest_neighbours_A": "3 Pd at 2.36, 1 Pd at 2.37, 1 Pd at 2.43", "height_over_the_clean_slab's_outermost_atom_A": 0.59, "most_displaced_atom_of_the_slab": "Pd, by 0.48 Å", "adatom's_Bader_charge_e": 0.28, "adatom's_Hirshfeld_moment_muB": 0.7, "cell's_moment_muB": 0.68, "change_in_the_work_function_eV": 0.04, "adatom's_rough_share_of_the_motion_along_the_path": 0.61, "atoms_around_the_adatom_A": "Os 0.00 0.00 0.00; Pd -1.65 -1.65 -0.35; Pd 1.67 -1.63 -0.36; Pd -1.63 1.67 -0.36; Pd 1.65 1.65 -0.37; Pd 0.02 0.02 -2.43; Pd 0.02 -2.68 -2.39; Pd -2.68 0.02 -2.39; Pd 2.72 0.02 -2.40; Pd 0.02 2.72 -2.40"}, "end of the exchange": {"energy_over_the_lowest_site_eV": -1.431, "nearest_neighbours_A": "1 Pd at 2.46, 1 Pd at 2.54, 2 Pd at 2.58, 3 Pd at 2.60, 1 Pd at 2.72, 1 Pd at 2.73", "height_over_the_clean_slab's_outermost_atom_A": -0.22, "most_displaced_atom_of_the_slab": "Pd, by 2.32 Å, with its neighbours 1 Os at 2.46, 2 Pd at 2.61, 1 Pd at 2.74 Å", "place": "in the place of the atom that it pushed out", "adatom's_Bader_charge_e": 0.34, "adatom's_Hirshfeld_moment_muB": 0.0, "change_in_the_work_function_eV": -0.23, "atoms_around_the_adatom_A": "Os 0.00 0.00 0.00; Pd -1.12 -1.12 1.89; Pd -1.35 -1.35 -1.68; Pd 1.40 -1.34 -1.71; Pd -1.34 1.40 -1.71; Pd 1.39 1.39 -1.70; Pd 2.59 0.02 0.28; Pd 0.02 2.59 0.28; Pd 0.11 -2.71 0.23; Pd -2.71 0.11 0.23; Pd 0.02 0.02 -3.64; Pd -2.69 -2.69 0.29; Pd 2.80 -2.72 0.24; Pd -2.72 2.80 0.24; Pd 2.77 2.77 0.26"}}, "clean_surface": {"work_function_eV": {"PBEsol": 5.24, "r²SCAN+rVV10": 5.14, "RPBE": 4.89}, "top_layer's_d_band_centre_from_the_Fermi_level_eV": {"PBEsol": {"Pd": -1.73}}, "largest_Hirshfeld_moment_of_an_atom_muB": {"PBEsol": 0.0, "r²SCAN+rVV10": 0.47, "RPBE": 0.32}}, "free_atom": {"moment_muB": {"PBEsol": 4.0, "r²SCAN+rVV10": 4.0, "RPBE": 4.0}}, "notes_on_the_results": {"doubts": ["The search met a structure in which the atom has gone beneath the surface, or displaced or reacted with its atoms, and which is 1.43 eV lower in PBEsol. So any barriers are those of a metastable adatom. In PBEsol that structure is the exchange's end.", "For the saddle of the exchange, the program warned in RPBE that it couldn't confirm the electronic state as the lowest.", "The clean slab is magnetic in r²SCAN+rVV10 (up to 0.47 μB on an atom) and RPBE (up to 0.32 μB on an atom), but not in PBEsol. That magnetism may be an error of the functional, which its values then carry."]}, "run_times": ["r²SCAN+rVV10 relaxation of a bulk metal in the DFT code (1 atoms): 9 s on 8 vCPUs (AMD EPYC).", "r²SCAN+rVV10 relaxation of a clean slab (80 atoms): 1,175 s on 16 vCPUs (AMD EPYC).", "PBEsol relaxation of a bulk metal in the DFT code (1 atoms): 7 s on 8 vCPUs (AMD EPYC).", "PBEsol relaxation of a clean slab, 2 runs (80 atoms): 53 to 284 s each on 16 vCPUs (AMD EPYC).", "search for sites and paths on the learned potential PET-MAD-S v1.6.0 (81 atoms): 166 s on 8 vCPUs (Intel Xeon).", "PBEsol single points that steer the search in the DFT code, 2 runs (81 atoms): 17 to 18 s each on one H100.", "search for sites and paths on the learned potential PET-OMat-S v1.0.0, corrected to the DFT points so far, 2 runs (81 atoms): 149 to 156 s each on 8 vCPUs (AMD EPYC).", "PBEsol points that settle a minimum, and its search for lower states, in the DFT code, 2 runs (81 atoms): 46 to 48 s each on one H100.", "PBEsol points that settle a saddle, and its search for lower states, in the DFT code, 2 runs (81 atoms): 57 to 70 s each on one H100.", "PBEsol single point of a clean slab, with the search for lower states, in the DFT code (80 atoms): 264 s on 16 vCPUs (AMD EPYC).", "PBEsol states of a free atom in the DFT code (1 atoms): 23 s on 8 vCPUs (AMD EPYC).", "PBEsol single points for the adatom's vibrations in the DFT code, 2 runs (81 atoms): 31 to 50 s each on one H100.", "r²SCAN+rVV10 single point of a clean slab, with the search for lower states, in the DFT code (80 atoms): 31 s on one H100.", "r²SCAN+rVV10 states of a free atom in the DFT code (1 atoms): 363 s on 8 vCPUs (AMD EPYC).", "r²SCAN+rVV10 points that settle a minimum, and its search for lower states, in the DFT code (81 atoms): 86 s on one H100.", "r²SCAN+rVV10 points that settle a saddle, and its search for lower states, in the DFT code, 2 runs (81 atoms): 74 to 122 s each on one H100.", "RPBE relaxation of a bulk metal in the DFT code (1 atoms): 12 s on 8 vCPUs (AMD EPYC).", "RPBE relaxation of a clean slab, 2 runs (80 atoms): 61 to 484 s each on 16 vCPUs (AMD EPYC).", "RPBE single point of a clean slab, with the search for lower states, in the DFT code (80 atoms): 442 s on 16 vCPUs (AMD EPYC).", "RPBE states of a free atom in the DFT code (1 atoms): 55 s on 8 vCPUs (AMD EPYC).", "RPBE points that settle a minimum, and its search for lower states, in the DFT code (81 atoms): 36 s on one H100.", "RPBE points that settle a saddle, and its search for lower states, in the DFT code, 2 runs (81 atoms): 48 to 70 s each on one H100."]}